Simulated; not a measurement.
{"formula": "C8H10FeO4", "space_group": "P-1", "property": "orbital make-up of the electronic states", "method": {"name": "r²SCAN+rVV10, with Löwdin's projections of the states", "program": "our DFT code", "known_error": "In our tests on 61 crystals, our DFT code and VASP agreed within 0.05 eV on a centre and 1 point on a share nine times in ten, but another choice of orbitals often changes a share by 10 to 60% of itself, and typically moves a centre by 0.1 eV, or by 0.3 for an early metal's d and 0.7 for a metal's p."}, "notes": ["Our DFT code projects the states on free atoms' orbitals, made orthogonal by Löwdin's method, and our own script averages over energy, so counts and shares are approximate.", "A shell's centre is the mean energy of the middle 80% of its filled states, over all its element's atoms, and its marks are the means around their 10% and 90% points. Its count includes its share of the bonds, so a formally empty shell has one too.", "Energies are from the valence-band top, and states are counted down to −12 eV. A shell may have gaps between its marks, so its centre is a mean and needn't be a level. Weight in a distant band can pull a mark far out, and the centre too.", "The shares of the highest filled and the lowest empty state are means over any states that are degenerate with them. Those within 0.3 eV can differ, since a flatter band nearby can outweigh that state.", "The rest of the states lies in shells that aren't named, such as most elements' outer s, or in no orbital, as between the atoms. Most metals' empty p shells aren't projected on, so their neighbours' counts and shares take in part of that weight.", "The remaining notes are on the crystal's structure and ground state.", "Without a U, the gap in r²SCAN+rVV10 of a compound with moments on an open d shell can be several times too narrow.", "r²SCAN+rVV10 can choose the wrong magnetic order, or give one to a crystal that really has none."], "caution": "Some of these results are doubtful; see the notes after them.", "structure": {"cell": {"a": 5.142, "b": 6.534, "c": 13.069, "alpha": 99.48, "beta": 100.93, "gamma": 102.25}, "sites": [["Fe", "2i", 0.2398, 0.3941, 0.4548], ["H", "2i", 0.0436, 0.9938, 0.1456], ["H", "2i", 0.0859, 0.9759, 0.6744], ["H", "2i", 0.1294, 0.704, 0.7859], ["H", "2i", 0.1629, 0.9408, 0.9612], ["H", "2i", 0.1771, 0.3449, 0.78], ["H", "2i", 0.258, 0.339, 0.9721], ["H", "2i", 0.312, 0.8234, 0.2188], ["H", "2i", 0.4708, 0.8476, 0.8466], ["H", "2i", 0.4514, 0.7593, 0.0336], ["H", "2i", 0.4853, 0.5107, 0.1552], ["C", "2i", 0.1678, 0.0074, 0.8899], ["C", "2i", 0.2681, 0.8644, 0.81], ["C", "2i", 0.2884, 0.9605, 0.7111], ["C", "2i", 0.3452, 0.2371, 0.9201], ["C", "2i", 0.3727, 0.8069, 0.6323], ["C", "2i", 0.3756, 0.3291, 0.8218], ["C", "2i", 0.4826, 0.1843, 0.7432], ["C", "2i", 0.5036, 0.2871, 0.6487], ["O", "2i", 0.1847, 0.6561, 0.5667], ["O", "2i", 0.293, 0.2424, 0.5733], ["O", "2i", 0.2763, 0.5782, 0.3476], ["O", "2i", 0.3784, 0.1773, 0.3635]], "relaxed_in": "r²SCAN+rVV10", "starting_structure": "a measured one from the Crystallography Open Database"}, "values": {"filled_shells": {"Fe 3d": {"electrons_per_atom": 6.1, "centre_eV": -3.71, "lower_mark_eV": -6.5, "upper_mark_eV": -0.9}, "H 1s": {"electrons_per_atom": 0.7, "centre_eV": -6.45, "lower_mark_eV": -10.5, "upper_mark_eV": -4.2}, "C 2p": {"electrons_per_atom": 2.5, "centre_eV": -6.63, "lower_mark_eV": -9.9, "upper_mark_eV": -4.1}, "O 2p": {"electrons_per_atom": 4.7, "centre_eV": -5.93, "lower_mark_eV": -9.8, "upper_mark_eV": -3.2}}, "shares_within_0.3_eV_of_the_valence_band_top_percent": {"Fe 3d": 84, "C 2p": 13, "O 2p": 1, "the rest": 2}, "shares_within_0.3_eV_of_the_conduction_band_bottom_percent": {"Fe 3d": 91, "O 2p": 6, "C 2p": 1, "the rest": 2}, "shares_of_the_highest_filled_state_percent": {"Fe 3d": 85, "C 2p": 13, "O 2p": 1, "the rest": 1}, "shares_of_the_lowest_empty_state_percent": {"Fe 3d": 91, "O 2p": 6, "C 2p": 1, "the rest": 2}}, "ground_state": {"method": "r²SCAN+rVV10", "program": "our DFT code", "energy_above_hull_meV_per_atom": 115, "magnetic_order": "antiferromagnetic"}, "notes_on_the_results": {"notes": ["What a shell has below the lowest energy that is counted, as in the 2s bands of N, O and F, is left out, so its count can be short. That limit may run through a band here, so the marks and centres of H 1s may depend on it."]}, "run_times": {"this_property": ["Our DFT code, r²SCAN+rVV10 single point with density of states (92 atoms, 45 k-points, 270-point k-mesh for the density of states, spin-polarised): 6.6 min on 16 vCPUs (AMD EPYC)."]}}